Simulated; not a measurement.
{"formula": "Ba4In2Te2Se5", "space_group": "P4/mbm", "property": "point defect", "of": {"defect": "F on Se's site", "site": ["Se", "2a", 0, 0, 0]}, "method": {"name": "r²SCAN+rVV10 supercell at one k-point, searched from several starting structures in PBEsol, corrected for its size, and set against HSE06's band edges", "program": "VASP 6.6.1, with our DFT code for the band edges and the permittivity, and pydefect 0.10.1 for the correction"}, "notes": ["Charges from +1 to −1 were calculated, in a supercell of 52 atoms whose images lie 12.2 Å apart. There, at one mean-value k-point, away from Γ, VASP relaxed 13 defect structures with PBEsol, and then, with r²SCAN+rVV10, the best at each charge that the defect held. A relaxation stops, often at its first step in the second functional, once it is predicted to gain under 4 meV more in the first or 8 meV in the second, and that gain is counted. One that runs out of steps may have up to 50 meV left. The size correction (after Kumagai and Oba) uses a static permittivity of 13.3 to 14.2 by axis. Of two sites it is on the one that is lowest at a charge of +1, by 0.70 eV in PBEsol. Its other charges were started only there, and on another site its levels may differ.", "The remaining notes are on the crystal's structure and ground state.", "The gap in r²SCAN+rVV10 is typically 20 to 30% too narrow, by our tests.", "With spin–orbit coupling a gap in r²SCAN+rVV10 is usually too narrow, so it needn't be nearer the real one than the gap without."], "caution": "Some of these results are doubtful; see the notes after them.", "structure": {"cell": {"a": 8.605, "c": 11.338}, "sites": [["Ba", "4e", 0, 0, 0.2867], ["Ba", "4g", 0.155, 0.655, 0], ["In", "4f", 0, 0.5, 0.345], ["Te", "4h", 0.1815, 0.6815, 0.5], ["Se", "2a", 0, 0, 0], ["Se", "8k", 0.3408, 0.8408, 0.1977]], "relaxed_in": "r²SCAN+rVV10", "starting_structure": "a calculated one from the Materials Project"}, "values": {"host_band_gap_eV": 2.67, "stable_charges": null, "transition_levels": [{"charges": "+1/0", "above_valence_band_eV": null, "below_conduction_band_eV": null}, {"charges": "0/-1", "above_valence_band_eV": null, "below_conduction_band_eV": null}], "formation_energy_with_fermi_level_at_valence_band_top_eV": {"+1": -0.61, "0": null, "-1": 3.72}, "formation_energy_with_fermi_level_in_mid_gap_eV": null, "growth_for_these_energies": {"favours_the_defect": "most", "chemical_potentials_from_elements_at_0_K_eV": {"F": -4.63, "Se": -1.4}, "in_equilibrium_with": ["elemental In", "solid In₄Te₃ from the Materials Project", "solid Ba₂TeF₂ from Alexandria", "solid Ba₇In₂Se₆F₈ from the Materials Project"]}, "unpaired_electrons": {"+1": 0, "0": 1, "-1": 0}}, "ground_state": {"method": "r²SCAN+rVV10", "program": "our DFT code", "energy_above_hull_meV_per_atom": 0, "magnetic_order": "none"}, "notes_on_the_results": {"notes": ["Aligned by the mean electrostatic potential, HSE06's valence-band top lies 0.30 eV below r²SCAN+rVV10's, and its conduction-band bottom 0.19 eV above r²SCAN+rVV10's, whose gap is 2.17 eV with the supercell's settings. These values leave out spin–orbit coupling, which narrows the ground state's gap by 0.14 eV. Unless it is said below, a deep level stays put while those edges move, so its depth changes by that edge's shift.", "At a charge of +1, it has 3 Ba at 2.67 to 2.77 Å and 5 Se at 3.28 to 4.03 Å, where Se had 6 Ba at 3.25 Å and 8 Se at 3.94 Å (of which 3 Ba are now 3.83 to 4.18 Å away and 3 Se are now 4.15 to 4.55 Å away), and lies 0.8 Å off the site. At a charge of −1, it has 3 Ba at 2.63 to 2.71 Å and 5 Se at 3.22 to 3.96 Å, where Se had 6 Ba at 3.25 Å and 8 Se at 3.94 Å (of which 3 Ba are now 3.97 to 4.09 Å away and 3 Se are now 4.19 to 4.24 Å away), and lies 0.9 Å off the site, and one Se atom has moved 0.9 Å towards the defect's site. At a charge of 0 the defect has the localised electron. 34% of its orbital is on one In, with 25% in all on two Te and 18% in all on two Se nearby. The In's 2 bonds to Se, of 2.57 Å, lengthen by 0.10 Å, and its 2 bonds to Te, of 2.81 to 2.83 Å, lengthen by between 0.15 and 0.20 Å.", "The following capture's numbers are only for information, and aren't settled, since the energy of one of its two charges isn't. At a charge of 0 the defect can capture a hole from the valence-band top, which frees 2.08 eV. The atoms then move, by 4.8 amu^½ Å in mass-weighted distance, and give 0.55 eV to phonons, so the emission peaks at 1.53 eV. Of that relaxation, 0.12 eV is the correction for the cell's size, mostly for the ions' polarisation beyond it. The motion and its forces are only those within the cell. By the forces that set off that motion, the phonons' mean energy is 16 meV, and so the Huang–Rhys factor is 34. That makes the band 0.22 eV wide at half its height in the cold, and 0.40 eV at 300 K. The two states' parabolas cross 1.1 eV up, which is the classical barrier to capture without light. Any error in HSE06's gap passes into these energies.", "At a charge of 0 the electron is loosely trapped. In our tests such ones came out up to 1.1 eV deeper than in HSE06, so that charge's energy and levels aren't settled. That charge may be the lowest in mid-gap, so the energy there isn't settled.", "These numbers aren't settled, and are only for information. The charges that came out stable are +1, 0 and −1. With the Fermi level at the valence-band top, the formation energy came out at 1.47 eV at a charge of 0. A localised carrier's energy is from an orbital of the distorted cell without it, and moves with its band edge from r²SCAN to HSE06. Counted from the valence-band top, the runs put the level (+1/0) at 2.08 eV and the level (0/−1) at 2.25 eV. In mid-gap the formation energy came out at 0.72 eV.", "F₂ is taken as no richer than at 1000 K and 1 bar, and all else is at 0 K. With the Fermi level less than 0.61 eV above the valence-band top its energy is below zero, so it would form until it had pushed the Fermi level back.", "Only the nearest neighbours are listed, so longer bonds may be left out. HSE06 often makes so wide a gap too narrow, by a few tenths of an eV or, in the widest, by over 2 eV, so levels may lie further from one edge or both than is given, and one just inside the true gap may be missed. The edges' error also passes into the formation energies of charged states, and of those with a shallow or localised carrier.", "The remaining notes are on the crystal's structure and ground state.", "The ground state's band edges weren't searched for again with spin–orbit coupling, so its gap with that may be too wide."], "on_the_method": {"known_error": "Twenty donors' levels were 0.15 eV from measured ones on average, but the seven deeper than 0.1 eV were 0.4 off and the worst 1.4; formation energies were 0.5 eV off for Schottky and Frenkel pairs, nearly all in halides, and a like calculation of neutral oxygen vacancies was 0.8 eV off."}}, "run_times": {"this_property": ["Our DFT code, r²SCAN single point, 2 runs (26 atoms): 15 s (18 k-points) and 37 s (54 k-points) on 4 vCPUs (Intel Xeon 6975P-C).", "Our DFT code, r²SCAN single point with band energies, 3 runs (26 atoms, 18 k-points): from 27 s (bands at 4 k-points) to 97 s (bands at 16 k-points) on 4 vCPUs, summing to 2.8 min.", "Our DFT code, r²SCAN single point with band energies (26 atoms, 18 k-points, bands at 25 k-points): 4 s on one H100 GPU.", "Our DFT code, HSE06 single point with band energies (26 atoms, 18 k-points, bands at 3 k-points): 3.9 min on 32 vCPUs (AMD EPYC).", "Our DFT code, r²SCAN single point with band energies (26 atoms, 32 k-points, bands at 4 k-points): 33 s on 4 vCPUs (Intel Xeon 6975P-C).", "Our DFT code, r²SCAN DFPT Γ-point phonons, permittivity and Born charges with their ground state (26 atoms, 36 k-points, further k-points of its own for the field's response): 2.1 min on 16 vCPUs (AMD EPYC).", "pydefect, finite-size charge corrections, 23 runs: 2 to 4 s each on 4 vCPUs (AMD EPYC), summing to 60 s.", "Its runs, timed or not, include those on the perfect crystal, and any on an element, but not those behind its hull of competing phases."]}}